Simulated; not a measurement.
{"formula": "Ba2LaGeSe5", "space_group": "Cmc2_1", "property": "surface energy and work function", "of": {"face": "(0 0 1)", "terminations": ["Ba, with Se at 0.15 Å beneath it as cut", "Se, with Ba at 0.92 Å beneath it as cut"]}, "method": {"name": "r²SCAN+rVV10 on a slab", "program": "dft", "known_error": "In our r²SCAN tests, work functions were 0.2 eV too low on average and up to 0.7 (37 faces of 16 crystals), and five elements' mean surface energies within 21% of measurement; compounds' are untested."}, "notes": ["The surface stress is rough: in our test on one face of a metal, it went from 0.8 to 1.9 N/m with the mesh and the thickness.", "The cut breaks 14.2 Ba–Se (3.35 to 3.48 Å) bonds per nm², for the two new faces together.", "The slab's two sides differ, so its energy and stress are their means, and any pair of numbers is in the order of the terminations.", "The slab is bare and stoichiometric. A learned potential (PET-OMat) chose its cut and starting positions, from which r²SCAN+rVV10 relaxed it, with its middle held. A reconstruction may have been missed, and no other thickness was tried."], "caution": "Some of these results are doubtful; see the notes after them.", "values": {"mean_surface_energy_J_per_m2": 0.65, "work_function_eV": [2.03, 4.44], "mean_tensile_surface_stress_averaged_over_directions_N_per_m": 0.1, "outer_atoms_move_out_from_slab_middle_A": [{"Ba": -0.35}, {"Se": 0.15}]}, "structure": {"cell": {"a": 4.541, "b": 18.652, "c": 13.04}, "sites": [["Ba", "4a", 0, 0.1172, 0], ["Ba", "4a", 0, 0.1231, 0.3526], ["La", "4a", 0, 0.2007, 0.659], ["Ge", "4a", 0, 0.4489, 0.2575], ["Se", "4a", 0, 0.0336, 0.68], ["Se", "4a", 0, 0.2993, 0.0114], ["Se", "4a", 0, 0.3208, 0.3182], ["Se", "4a", 0, 0.3542, 0.676], ["Se", "4a", 0, 0.4965, 0.9229]], "relaxed_in": "r²SCAN+rVV10", "starting_structure": "a calculated one from the Alexandria database", "slab": {"atoms": 18, "thickness_A": 13.0, "surface_cell": {"a": 4.54, "b": 9.6, "gamma": 76.3}}}, "ground_state": {"method": "r²SCAN+rVV10", "program": "dft", "energy_above_hull_meV_per_atom": 39, "magnetic_order": "none"}, "notes_on_the_results": {"notes": ["The final run, on a finer mesh than the relaxation's, leaves forces of up to 0.18 eV/Å, so the moves are rough.", "Another cut of this face gives 0.72 J/m², as the mean of its two sides."]}, "run_times": {"this_property": ["The learned potential PET-OMat, first guess at the structure, which DFT may not use (18 atoms): 7 s on 4 vCPUs (AMD EPYC).", "The learned potential PET-OMat, screening and relaxations of candidate slabs, 3 runs (at most 112 atoms): from 64 s (1 face) to 9.2 min (13 faces) on 16 vCPUs, summing to 12 min.", "r²SCAN+rVV10 relaxation in a fixed cell, 4 runs (cell with vacuum): from 63 s (18 atoms, 32 k-points, 6 steps) to 2.9 min (90 atoms, 6 k-points, 9 steps) on 16 vCPUs, summing to 7.4 min.", "r²SCAN+rVV10 single point, 8 runs: from 45 s (18 atoms, 72 k-points, cell with vacuum) to 2.4 min (90 atoms, 15 k-points, cell with vacuum) on 16 vCPUs (AMD EPYC), summing to 13 min.", "Together these used 8.5 vCPU-hours.", "These runs were for 4 cuts of its faces together."]}}